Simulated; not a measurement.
{"formula": "Ni9InSn2", "space_group": "P4/mmm", "property": "magnetic moments under pressure", "method": {"name": "r²SCAN, from cells of slightly less and more volume with the shape and atoms relaxed, at 0 K", "program": "dft", "known_error": "In our tests of r²SCAN on three strongly magnetic metals, the net moment's fall with pressure was within 12% of the measured one in two of them, but three times too small in YFe₂, and in 29 crystals whose d ln m/d ln V was 1 or more, another meta-GGA found no magnetic order in half, and typically differed by a factor of two in the rest."}, "notes": ["The values leave out spin–orbit coupling."], "caution": "The crystal's structure or ground state is in some doubt; see the notes after the results.", "values": {"log_moment_slope_with_log_volume": 1.72, "hydrostatic_bulk_modulus_GPa": 181}, "structure": {"cell": {"a": 3.693, "c": 11.072}, "sites": [["Ni", "1a", 0, 0, 0], ["Ni", "2e", 0, 0.5, 0.5], ["Ni", "2g", 0, 0, 0.3346], ["Ni", "4i", 0, 0.5, 0.1676], ["In", "1c", 0.5, 0.5, 0], ["Sn", "2h", 0.5, 0.5, 0.3331]], "relaxed_in": "r²SCAN", "starting_structure": "a calculated one from the Alexandria database"}, "ground_state": {"method": "r²SCAN", "program": "dft", "energy_above_hull_meV_per_atom": 29, "magnetic_order": "ferromagnetic", "kind_of_order_is_decided_in_this_method": false}, "notes_on_the_results": {"notes": ["With 2% less and more volume (steps of 0.02 in ln V), and the shape and atoms relaxed, in the same magnetic order, the pressure changes by +3.80 and −3.44 GPa, which is a bulk modulus of 181 GPa. Each 1% of volume changes a by 0.34% and c by 0.33%.", "The integral of the spin density's size, which is 0.18 μB per atom, changes by −3.50% when squeezed and by +3.37% when stretched, so d ln m/d ln V is 1.72. The net moment changes by −0.033 and +0.029 μB per formula unit.", "The remaining notes are on the crystal's structure and ground state.", "The magnetic order is undecided, since the lowest states are too close to rank with confidence. DFT often gives a metal weak moments that the real one lacks, so this one's may not be real."]}, "run_times": {"this_property": ["r²SCAN relaxation in a fixed cell, 7 runs (12 atoms, 588 k-points, spin-polarised): from 11 s (1 step) to 45 s (3 steps) on 16 vCPUs (AMD EPYC), summing to 2.4 min."]}}